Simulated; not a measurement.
{"formula": "Rb4TlO3", "space_group": "Cc", "property": "orbital make-up of the electronic states", "method": {"name": "r²SCAN+rVV10, with Löwdin's projections of the states", "program": "our DFT code", "known_error": "In our tests on 61 crystals, our DFT code and VASP agreed within 0.05 eV on a centre and 1 point on a share nine times in ten, but another choice of orbitals often changes a share by 10 to 60% of itself, and typically moves a centre by 0.1 eV, or by 0.3 for an early metal's d and 0.7 for a metal's p."}, "notes": ["Our DFT code projects the states on free atoms' orbitals, made orthogonal by Löwdin's method, and our own script averages over energy, so counts and shares are approximate.", "A shell's centre is the mean energy of the middle 80% of its filled states, over all its element's atoms, and its marks are the means around their 10% and 90% points. Its count includes its share of the bonds, so a formally empty shell has one too.", "What a shell has below the lowest energy that is counted, as in the 2s bands of N, O and F, is left out, so its count can be short.", "Energies are from the valence-band top, and states are counted down to −12 eV, or −17 for Rb 4p and Tl 6s. A shell may have gaps between its marks, so its centre is a mean and needn't be a level. Weight in a distant band can pull a mark far out, and the centre too.", "The shares of the highest filled and the lowest empty state are means over any states that are degenerate with them. Those within 0.3 eV can differ, since a flatter band nearby can outweigh that state.", "The rest of the states lies in shells that aren't named, such as most elements' outer s, or in no orbital, as between the atoms. Most metals' empty p shells aren't projected on, so their neighbours' counts and shares take in part of that weight.", "These states are calculated without spin–orbit coupling, which would split Rb 4p and Tl 6p.", "The remaining notes are on the crystal's structure and ground state.", "r²SCAN+rVV10 can choose the wrong magnetic order, or give one to a crystal that really has none."], "caution": "The crystal's structure or ground state is in some doubt; see the notes after the results.", "values": {"filled_shells": {"Rb 4p": {"electrons_per_atom": 5.9, "centre_eV": -11.2, "lower_mark_eV": -11.7, "upper_mark_eV": -10.7}, "Tl 6s": {"electrons_per_atom": 1.2, "centre_eV": -5.19, "lower_mark_eV": -5.5, "upper_mark_eV": -2.0}, "Tl 6p": {"electrons_per_atom": 1.1, "centre_eV": -1.93, "lower_mark_eV": -6.2, "upper_mark_eV": -0.4}, "O 2p": {"electrons_per_atom": 5.2, "centre_eV": -1.5, "lower_mark_eV": -3.3, "upper_mark_eV": -0.9}}, "shares_within_0.3_eV_of_the_valence_band_top_percent": {"O 2p": 53, "Tl 6p": 15, "Tl 6s": 13, "the rest": 18}, "shares_within_0.3_eV_of_the_conduction_band_bottom_percent": {"O 2p": 50, "Tl 6s": 14, "Tl 6p": 14, "the rest": 21}, "shares_of_the_highest_filled_state_percent": {"O 2p": 53, "Tl 6p": 17, "Tl 6s": 15, "the rest": 14}, "shares_of_the_lowest_empty_state_percent": {"O 2p": 48, "Tl 6p": 11, "Tl 6s": 9, "the rest": 33}}, "structure": {"cell": {"a": 12.581, "b": 6.815, "c": 10.236, "beta": 114.39}, "sites": [["Rb", "4a", 0, 0.1474, 0], ["Rb", "4a", 0.0808, 0.3268, 0.6897], ["Rb", "4a", 0.196, 0.2075, 0.3985], ["Rb", "4a", 0.2718, 0.3476, 0.0931], ["Tl", "4a", 0.377, 0.1778, 0.7722], ["O", "4a", 0.031, 0.4892, 0.4207], ["O", "4a", 0.2136, 0.0058, 0.6696], ["O", "4a", 0.3114, 0.433, 0.8536]], "relaxed_in": "r²SCAN+rVV10", "starting_structure": "a calculated one from the Alexandria database"}, "ground_state": {"method": "r²SCAN+rVV10", "program": "our DFT code", "energy_above_hull_meV_per_atom": 84, "magnetic_order": "antiferromagnetic"}, "notes_on_the_results": {"notes": ["The highest energy at which Rb 4p holds most of the states is −10.75 eV, and the next band begins 0.05 eV above that.", "The remaining notes are on the crystal's structure and ground state.", "Where a spin is spread over several atoms, as here, the gap in r²SCAN+rVV10 was typically about half of HSE06's in our tests.", "By the formula's charges, its Tl has a partly filled s shell, so in the real crystal those ions may split into two valences, and have no moments. In our tests the lowest forms of BaBiO₃, SrBiO₃ and BiO₂ had two Bi sites and no moments."]}, "run_times": {"this_property": ["Our DFT code, r²SCAN+rVV10 single point with density of states (16 atoms, 6×6×6 k-mesh, 10×10×10 k-mesh for the density of states, spin-polarised): 16 min on 16 vCPUs (Intel Xeon)."]}}